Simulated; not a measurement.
{"formula": "Ra2B5O9I", "space_group": "Pnn2", "property": "point defect", "of": {"defect": "I vacancy", "site": ["I", "2b", 0, 0.5, -0.1325]}, "method": {"name": "HSE06 supercell at one k-point, with the atoms held where r²SCAN left them after a search in PBEsol, and corrected for its size", "program": "VASP 6.6.1, with our DFT code for the band gap and the permittivities, and pydefect 0.10.1 for the correction", "known_error": "Seven anion vacancies' levels were 0.5 eV from measured ones on average."}, "notes": ["The remaining notes are on the crystal's structure and ground state.", "Nearly all the compounds of Ra from which the hull is built are copies of like elements' compounds, so a missing competing phase is likelier than usual.", "The gap in r²SCAN is typically 20 to 30% too narrow, by our tests.", "With spin–orbit coupling a gap in r²SCAN is usually too narrow, so it needn't be nearer the real one than the gap without."], "caution": "Some of these results are doubtful; see the notes after them.", "values": {"host_band_gap_eV": 5.35, "stable_charges": [1, 0, -1], "transition_levels": [{"charges": "+1/0", "above_valence_band_eV": 3.58, "below_conduction_band_eV": 1.77}, {"charges": "0/-1", "above_valence_band_eV": 5.08, "below_conduction_band_eV": 0.27}]}, "structure": {"cell": {"a": 12.027, "b": 11.881, "c": 6.745}, "sites": [["Ra", "4c", 0.0218, 0.2125, 0], ["Ra", "4c", 0.2235, 0.5451, 0.1549], ["B", "4c", 0.0477, 0.7324, 0.4697], ["B", "4c", 0.1763, 0.2963, 0.5], ["B", "4c", 0.216, 0.7156, 0.6782], ["B", "4c", 0.232, 0.8121, 0.3431], ["B", "4c", 0.2571, 0.9851, 0.1334], ["O", "4c", 0.062, 0.2763, 0.418], ["O", "4c", 0.0923, 0.7193, 0.654], ["O", "4c", 0.1212, 0.7542, 0.3134], ["O", "4c", 0.1851, 0.2625, 0.7092], ["O", "4c", 0.1997, 0.4193, 0.4837], ["O", "4c", 0.2168, 0.9342, 0.3009], ["O", "4c", 0.2417, 0.7301, 0.8853], ["O", "4c", 0.2432, 0.0989, 0.0977], ["O", "4c", 0.2326, 0.3, 0.0496], ["I", "2a", 0, 0, 0.6393], ["I", "2b", 0, 0.5, -0.1325]], "relaxed_in": "r²SCAN", "starting_structure": "a guess, made by putting other elements into a known structure and scaling its cell"}, "ground_state": {"method": "r²SCAN", "program": "our DFT code", "energy_above_hull_meV_per_atom": 8, "magnetic_order": "none"}, "notes_on_the_results": {"notes": ["Charges from +1 to −1 were calculated, in a supercell of 136 atoms whose images lie 13.5 Å apart. There, at one mean-value k-point, away from Γ, VASP relaxed seven defect structures with PBEsol, and then, with r²SCAN, the best at each charge that the defect held. A relaxation stops, often at its first step in the second functional, once it is predicted to gain under 4 meV more in the first or 8 meV in the second, and that gain is counted. One that runs out of steps may have up to 50 meV left. The size correction (after Kumagai and Oba) uses a static permittivity of 6.8 to 7.4 by axis. Of two sites it is on the one that is lowest at a charge of +1, by 0.33 eV in PBEsol. Its other charges were started only there, and on another site its levels may differ.", "VASP then ran HSE06 on three of the defect's structures and on the perfect cell, with the atoms held. Those are the states that were stable in r²SCAN or might become so, and the hybrid hasn't tested any other charge. The valence-band top is the perfect cell's highest level, moved by r²SCAN's step from its k-point to the true top, and the gap of 5.3 eV is HSE06's by our DFT code. These values leave out spin–orbit coupling, which narrows the ground state's gap by 0.15 eV.", "As the Fermi level rises through the gap, the defect's charge goes from +1 to 0, then −1. (+1/0) lies 3.58 eV above the valence-band top and 1.77 eV below the conduction-band bottom. (0/−1) lies 5.08 eV above the valence-band top and 0.27 eV below the conduction-band bottom.", "Counting from the valence-band top, the study from r²SCAN's energies, in the same gap, has (+1/0) at 3.55 eV; (0/−1) at 5.09 eV.", "At a charge of +1, its 12 nearest O (at first 3.18 to 3.87 Å away) move by up to 0.1 Å outwards and 0.2 Å inwards, its 4 nearest B (at first 3.33 to 3.87 Å away) move by under 0.05 Å on average, and its 4 nearest Ra (at first 3.36 to 3.54 Å away) move by up to 0.1 Å outwards and 0.1 Å inwards. At a charge of 0, with one unpaired electron and 75% of the atoms' spin on four Ra, its 12 nearest O (at first 3.18 to 3.87 Å away) move by under 0.05 Å on average, its 4 nearest B (at first 3.33 to 3.87 Å away) move by under 0.05 Å on average, and its 4 nearest Ra (at first 3.36 to 3.54 Å away) move about 0.15 Å inwards. At a charge of −1, its 12 nearest O (at first 3.18 to 3.87 Å away) move by under 0.05 Å on average, its 4 nearest B (at first 3.33 to 3.87 Å away) move by under 0.05 Å on average, and its 4 nearest Ra (at first 3.36 to 3.54 Å away) move about 0.2 Å inwards.", "In the study in r²SCAN, the last electron at a charge of −1 is bound hardly more deeply, if at all, than one that traps itself in the perfect crystal, which gains 0.52 eV with its self-interaction avoided. So it may belong or pass to the host, and that charge may not be stable. HSE06 often makes so wide a gap too narrow, by a few tenths of an eV or, in the widest, by over 2 eV, so levels may lie further from one edge or both than is given, and one just inside the true gap may be missed.", "The remaining notes are on the crystal's structure and ground state.", "The crystal's relaxation moved far from the starting structure.", "The ground state's band edges weren't searched for again with spin–orbit coupling, so its gap with that may be too wide."]}, "run_times": {"this_property": ["Our DFT code, r²SCAN single point (68 atoms, 12 k-points): 42 s on 16 vCPUs (Intel Xeon).", "Our DFT code, HSE06 single point with band energies (68 atoms, 4 k-points, bands at 1 k-point): 6.4 min on 32 vCPUs (Intel Xeon).", "Our DFT code, r²SCAN single point with band energies (68 atoms, 45 k-points, bands at 4 k-points): 2.2 min on 16 vCPUs (Intel Xeon).", "Our DFT code, r²SCAN DFPT Γ-point phonons, permittivity and Born charges with their ground state (68 atoms, 12 k-points, 96-point k-mesh for the field's response in a reduced basis): 90 min on 32 vCPUs (Intel Xeon).", "pydefect, finite-size charge corrections, 8 runs: 2 s each on 4 vCPUs, summing to 16 s.", "Its runs, timed or not, include those on the perfect crystal, and the semilocal search for the defect's structures."]}}